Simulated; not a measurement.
{"material": "amorphous In₈₀Ga₂₀ oxide", "nominal_atomic_percent": {"Ga": 8.0, "In": 32.0, "O": 60.0}, "how_its_cells_were_made": "The learned potential PET-MAD-S 1.6 cooled 6 melts of about 100 atoms (starting temperature 3200 to 4000 K) at 71 to 680 K/ps, with its pressure corrected to DFT's, to 45% of their starting temperature, and then to 300 K in a few ps. VASP, in r²SCAN+rVV10 without spin, then relaxed each glass's atoms and volume at 0 K. Springs kept the hot anions from pairing. So fast a quench leaves more disorder than a real glass has, and the composition may really crystallise or unmix.", "cell": "Number 3 of 6. One cell's values scatter about the glass's.", "atoms_in_the_cell": {"Ga": 8, "In": 32, "O": 60}, "structure": {"method": "A learned potential's quench, last relaxed in r²SCAN+rVV10 by our DFT code.", "cubic_cell_side_angstrom": 10.84, "positions_angstrom": {"Ga": [[6.23, 9.79, 5.92], [1.96, 5.71, 0.0], [0.7, 8.72, 4.97], [3.76, 7.37, 5.84], [9.98, 6.31, 8.41], [10.1, 5.33, 1.5], [7.26, 6.2, 0.36], [4.66, 5.05, 1.91]], "In": [[0.44, 8.39, 0.45], [0.74, 0.15, 2.73], [6.8, 2.27, 5.78], [1.75, 7.79, 8.32], [9.29, 5.99, 5.04], [8.81, 8.34, 2.81], [3.43, 9.92, 3.89], [7.03, 9.09, 10.78], [6.3, 0.32, 2.77], [5.02, 1.51, 10.76], [2.23, 2.96, 1.45], [9.19, 0.69, 0.59], [5.88, 7.78, 3.31], [6.93, 7.03, 7.79], [1.95, 6.25, 3.48], [4.17, 2.22, 7.6], [3.55, 2.49, 4.34], [7.58, 3.46, 2.36], [9.89, 9.5, 8.05], [10.62, 3.3, 9.67], [7.43, 0.43, 8.32], [4.48, 9.55, 8.75], [8.97, 0.31, 4.61], [10.73, 3.14, 3.71], [1.78, 0.41, 10.11], [1.01, 0.96, 6.59], [3.57, 8.44, 0.98], [9.53, 3.39, 6.75], [5.97, 5.07, 5.13], [1.8, 4.44, 6.75], [7.45, 3.69, 9.38], [4.47, 5.01, 9.42]], "O": [[6.04, 10.8, 9.84], [8.81, 2.24, 10.15], [0.02, 7.11, 4.19], [5.45, 6.61, 6.26], [3.23, 1.18, 0.76], [2.23, 9.15, 10.12], [7.72, 7.19, 4.22], [5.5, 2.82, 9.28], [0.82, 5.97, 7.76], [7.84, 2.37, 7.59], [3.48, 0.58, 8.73], [1.87, 7.06, 1.29], [7.1, 7.58, 1.58], [1.66, 2.01, 3.27], [7.9, 4.34, 5.62], [0.48, 8.72, 6.78], [7.73, 7.28, 9.78], [3.25, 4.46, 0.4], [7.51, 1.85, 3.92], [8.89, 6.95, 7.02], [5.03, 9.47, 2.27], [5.05, 8.35, 10.37], [0.1, 10.4, 0.71], [0.48, 2.9, 7.75], [8.35, 4.71, 0.62], [0.22, 5.14, 10.66], [4.62, 0.79, 4.0], [10.83, 4.47, 5.42], [2.94, 5.64, 5.34], [0.91, 4.66, 2.4], [6.34, 9.06, 7.63], [2.47, 8.06, 4.56], [4.16, 6.75, 2.57], [7.21, 9.98, 4.34], [0.82, 2.13, 0.12], [5.8, 0.65, 6.74], [9.87, 7.19, 1.43], [8.61, 10.51, 6.69], [10.17, 9.63, 3.78], [2.21, 9.6, 2.22], [6.32, 5.2, 8.48], [2.97, 6.52, 9.56], [1.53, 10.55, 4.89], [3.43, 8.41, 7.33], [3.61, 3.85, 2.85], [4.92, 8.8, 5.0], [0.49, 0.17, 8.42], [10.21, 1.79, 5.41], [5.03, 3.29, 5.77], [9.25, 4.61, 8.58], [8.64, 10.16, 9.66], [6.16, 4.81, 3.1], [10.6, 7.86, 9.33], [9.24, 4.54, 3.06], [2.55, 2.29, 6.13], [9.83, 1.45, 2.59], [6.48, 1.94, 1.39], [5.69, 5.22, 0.37], [7.95, 10.14, 1.63], [3.22, 3.95, 8.19]]}}, "density": {"method": "The volume that VASP's r²SCAN+rVV10 gave after the learned potential's quench.", "known_error": "It was 4% from the measured density (root mean square) in 45 oxide glasses and dense films.", "g_per_cm3": 6.77}, "thermal_conductivity": {"method": "Calculated by the harmonic theory of Allen and Feldman, in r²SCAN+rVV10 without spin, by our plane-wave PAW DFT code. That relaxed the cell's atoms again at its volume, to 0.003 eV/Å, and found its force constants by perturbation theory, at 500 eV and Γ. They were interpolated to 4×4×4 wavevectors, with the long-ranged forces of the Born charges. A mode's diffusivity sums its couplings to the others by the heat flux, and we gave that sum's delta function a Gaussian's standard deviation of 1 meV, which is four spacings of the lower half of the modes. The modes have Bose–Einstein statistics, and the structure is frozen at every temperature. Anharmonicity, the long free paths of sound waves, any electrons' heat and a film's interfaces are left out.", "known_error": "It usually reads low, and it failed its check on films. For about 55 bulk oxide glasses at room temperature, it gave a median 0.8 of the measured value, and 0.65 to 1.1 for eight in ten. About a quarter of those were measured as diffusivities, which we multiplied by our own heat capacities. For 19 oxide and nitride films the median was 0.8 too, but that range was 0.5 to 1.6, and it predicted the changes between one laboratory's films no better than assuming none. In–Zn and In–Ga–Zn oxides read 0.45 to 0.75, and no oxide of Hf or Zr could be checked. Other temperatures are nearly unchecked, and the cold values can be much lower still, as Si₃N₄'s was at 100 K.", "at_300_k_w_per_m_k": 0.837, "along_x_y_and_z_at_300_k_w_per_m_k": [0.883, 0.848, 0.781], "by_temperature_w_per_m_k": {"100 K": 0.477, "150 K": 0.623, "200 K": 0.723, "250 K": 0.791, "300 K": 0.837, "400 K": 0.893, "500 K": 0.923, "600 K": 0.941}}, "dielectric_response": {"method": "Perturbation theory in r²SCAN+rVV10 by our DFT code, on a shifted 2×2×2 mesh, with the ions' part from the harmonic modes at Γ. One soft mode can dominate that part in a cell.", "known_error": "These weren't themselves checked against measurements. In 356 oxide cells both constants were a median 2% above those of a method in VASP, whose static constant erred by about 25% against measured oxides. That one was 1.6 to 1.8 times too high for five of nine films with much La or Zr, and only 0.4 to 0.6 of the four highest measured constants, those of Nb₂O₅, SrTa₂O₆, LaLuO₃ and a bismuth borate.", "electronic_dielectric_constant": 4.47, "static_dielectric_constant": 18.5, "mean_born_charges_e": {"Ga": 3.0, "In": 3.29, "O": -2.16}}, "notes_on_the_results": {"remarks": ["1 of the 6 melts showed Bragg peaks at first, and ended amorphous only when cooled again, faster."]}, "run_times": ["r²SCAN+rVV10 relaxation, perturbation theory with a field and Allen–Feldman sums in our DFT code (100 atoms): 671 s on 16 vCPUs (AMD EPYC)."]}